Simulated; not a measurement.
{"series": "Scattering at the faces of NiSi (MnP type), with one adsorbed C in the cell", "what_changes": "the face", "about": "These values are gathered from the members' own records, and the series may have further members that aren't given here. A pair of members is compared in the methods that have both. The methods disagree on it if two put it in opposite orders, each by more than any stated margin, and it's otherwise too close to tell if one is within that margin. Signs are counted likewise. A percentage is null where the mean size is within the margin. Agreement between methods doesn't show that they're right.", "quantities": [{"quantity": "the defect's cross-section, in Å²", "methods_and_checks": ["Plane-wave PAW DFT in the DFT code gave the probabilities with which the face reflects each Bloch state at the Fermi level of a half-infinite crystal into each other one. Boltzmann's equation then gave what that costs a current along the face, with the crystal's own band velocities and one mean free path for all states. Nothing is fitted. Structures were relaxed in r²SCAN (with rVV10 under a sheet), in cells about 1 nm wide, but for steps and ordered layers. A learned potential first relaxed any defects and roughness, and annealed or melted any cover that was laid at random, which may have ordered. All methods share those structures. Faces and their endings were chosen by their geometry, and not by their energies. drift_lost is 0 for a face that keeps every electron's velocity along it, and 1 for a diffuse one, and it passes 1 where electrons are turned back. One minus it is the specularity that gives a thick film the same resistivity under Fuchs' boundary condition on this crystal's own Fermi surface. That isn't the one that the free-electron formula would fit, nor the share that keeps its wavevector. The added resistivity times the thickness is for one such face on a film that is much thicker than the mean free path, and doesn't depend on that path. Both are means over the current's directions in the face, unless one is named. A point defect's cross-section is the rise in drift_lost over the flat bare face's, times the area for each defect. The atoms are frozen. Left out are roughness on scales beyond the cell, any conduction by surface states or by a covering layer itself, collisions while an electron lingers at the face, and a thin film's own quantised bands. This method missed its lab check. The main method differed from 14 measured rises in resistivity of thin single-crystal films, of 6 elemental metals, by a factor of 1.8 on average (all too low), with a guessed roughness or cover and the other face diffuse. In the one magnet it was over fourfold too low. It differed from 12 measured effects of covering or roughening a face by a factor of 2.0 on average, and on differences between one metal's covers did hardly better than predicting none. Nearly all of those measurements are from one laboratory. No compound has a firm check. Earlier calculations of scattering at faces missed too. For adsorbates in eight small cells, a cutoff of 570 eV, a thicker slab and a denser self-consistent mesh each moved drift_lost by at most 1.5%, four times the summed k-points by at most 3% (but one bare face's by 7%), and a deeper and finer relaxation by at most 6%. Cells 1.5 times as wide moved it by at most 3% for four rough faces and by +13% for an oxidised one, and raised four lone adsorbates' cross-sections by 0 to 23%. A smearing of 0.2 eV can itself change a face's reflections. Quantum wave packets, in tight-binding models fitted to DFT, were run on wide unrelaxed films 4 to 10 nm thick, with a lifetime of 15 fs. Their rise over the bulk's resistivity was the following multiple of this model's for the same finite film: 1.07 to 1.4 for rough Cu(111) and Cu(100), 1.4 to 1.6 for rough Rh(111), 1.6 to 2.4 for rough Mo(100), 0.8 to 0.9 for flat Cu(111), 1.2 to 1.3 for flat Rh(111), and 1.6 to 1.9 for flat Mo(100). On flat Cu(100) they gave a rise of 2 to 4%, where this model gives under 0.5%."], "members": [{"member": "NiSi(001), ending in Si that lies 0.59 Å above the next layer, of Ni", "note": "It has one in each 103 Å². In this cell the flat bare face is reconstructed, with its outermost atoms 0.31 Å rms off the crystal's period. It may differ in another cell or when warm. Its own record has a further doubt.", "r²SCAN": 22.2, "PBEsol": 22.3, "LAK": 21.6}, {"member": "NiSi(010)", "note": "It has one in each 114 Å².", "r²SCAN": 45.7, "PBEsol": 45.0, "LAK": 44.9}], "agreement": {"margin": 1.5, "all methods": {"on_each_member's_sign": {"agree": 2, "disagree": 0}, "on_each_pair's_order": {"agree": 1, "disagree": 0}}, "PBEsol against r²SCAN": {"on_each_member's_sign": {"agree": 2, "disagree": 0}, "on_each_pair's_order": {"agree": 1, "disagree": 0}, "mean_difference": -0.3, "mean_absolute_difference_as_percent_of_the_mean_size": 1.2, "mean_absolute_difference_in_changes_between_members_as_percent_of_their_mean_size": 3.4}, "LAK against r²SCAN": {"on_each_member's_sign": {"agree": 2, "disagree": 0}, "on_each_pair's_order": {"agree": 1, "disagree": 0}, "mean_difference": -0.7, "mean_absolute_difference_as_percent_of_the_mean_size": 2.1, "mean_absolute_difference_in_changes_between_members_as_percent_of_their_mean_size": 0.9}}}, {"quantity": "the rise in resistivity times thickness for one defect on each nm², in µΩ cm nm", "methods_and_checks": ["Plane-wave PAW DFT in the DFT code gave the probabilities with which the face reflects each Bloch state at the Fermi level of a half-infinite crystal into each other one. Boltzmann's equation then gave what that costs a current along the face, with the crystal's own band velocities and one mean free path for all states. Nothing is fitted. Structures were relaxed in r²SCAN (with rVV10 under a sheet), in cells about 1 nm wide, but for steps and ordered layers. A learned potential first relaxed any defects and roughness, and annealed or melted any cover that was laid at random, which may have ordered. All methods share those structures. Faces and their endings were chosen by their geometry, and not by their energies. drift_lost is 0 for a face that keeps every electron's velocity along it, and 1 for a diffuse one, and it passes 1 where electrons are turned back. One minus it is the specularity that gives a thick film the same resistivity under Fuchs' boundary condition on this crystal's own Fermi surface. That isn't the one that the free-electron formula would fit, nor the share that keeps its wavevector. The added resistivity times the thickness is for one such face on a film that is much thicker than the mean free path, and doesn't depend on that path. Both are means over the current's directions in the face, unless one is named. A point defect's cross-section is the rise in drift_lost over the flat bare face's, times the area for each defect. The atoms are frozen. Left out are roughness on scales beyond the cell, any conduction by surface states or by a covering layer itself, collisions while an electron lingers at the face, and a thin film's own quantised bands. This method missed its lab check. The main method differed from 14 measured rises in resistivity of thin single-crystal films, of 6 elemental metals, by a factor of 1.8 on average (all too low), with a guessed roughness or cover and the other face diffuse. In the one magnet it was over fourfold too low. It differed from 12 measured effects of covering or roughening a face by a factor of 2.0 on average, and on differences between one metal's covers did hardly better than predicting none. Nearly all of those measurements are from one laboratory. No compound has a firm check. Earlier calculations of scattering at faces missed too. For adsorbates in eight small cells, a cutoff of 570 eV, a thicker slab and a denser self-consistent mesh each moved drift_lost by at most 1.5%, four times the summed k-points by at most 3% (but one bare face's by 7%), and a deeper and finer relaxation by at most 6%. Cells 1.5 times as wide moved it by at most 3% for four rough faces and by +13% for an oxidised one, and raised four lone adsorbates' cross-sections by 0 to 23%. A smearing of 0.2 eV can itself change a face's reflections. Quantum wave packets, in tight-binding models fitted to DFT, were run on wide unrelaxed films 4 to 10 nm thick, with a lifetime of 15 fs. Their rise over the bulk's resistivity was the following multiple of this model's for the same finite film: 1.07 to 1.4 for rough Cu(111) and Cu(100), 1.4 to 1.6 for rough Rh(111), 1.6 to 2.4 for rough Mo(100), 0.8 to 0.9 for flat Cu(111), 1.2 to 1.3 for flat Rh(111), and 1.6 to 1.9 for flat Mo(100). On flat Cu(100) they gave a rise of 2 to 4%, where this model gives under 0.5%."], "members": [{"member": "NiSi(001), ending in Si that lies 0.59 Å above the next layer, of Ni", "note": "It has one in each 103 Å². In this cell the flat bare face is reconstructed, with its outermost atoms 0.31 Å rms off the crystal's period. It may differ in another cell or when warm. Its own record has a further doubt.", "r²SCAN": 3.92, "PBEsol": 3.87, "LAK": 3.87}, {"member": "NiSi(010)", "note": "It has one in each 114 Å².", "r²SCAN": 9.92, "PBEsol": 9.79, "LAK": 9.77}], "agreement": {"margin": 0.2, "all methods": {"on_each_member's_sign": {"agree": 2, "disagree": 0}, "on_each_pair's_order": {"agree": 1, "disagree": 0}}, "PBEsol against r²SCAN": {"on_each_member's_sign": {"agree": 2, "disagree": 0}, "on_each_pair's_order": {"agree": 1, "disagree": 0}, "mean_difference": -0.09, "mean_absolute_difference_as_percent_of_the_mean_size": 1.3, "mean_absolute_difference_in_changes_between_members_as_percent_of_their_mean_size": 1.3}, "LAK against r²SCAN": {"on_each_member's_sign": {"agree": 2, "disagree": 0}, "on_each_pair's_order": {"agree": 1, "disagree": 0}, "mean_difference": -0.1, "mean_absolute_difference_as_percent_of_the_mean_size": 1.4, "mean_absolute_difference_in_changes_between_members_as_percent_of_their_mean_size": 1.7}}}]}